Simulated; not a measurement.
{"step": "Si–H–Ge → Si–Ge + H on a nearby anion, in a cell of charge +1", "site": "a vacancy of O", "place": "0.5 Å into the amorphous SiO₂ from interface 1, Ge(001) under SiO₂", "stack": "SiO₂ on Ge(001)", "series": ["the reactions of one O vacancy (at O147, a vacancy of O) in a stack of SiO₂ on Ge(001), by the reagent"], "model": "The clean cell has 201 atoms and is 11.4 × 11.4 Å in the plane. It repeats 17 Å of Ge and 12 Å of amorphous SiO₂, with no vacuum. In the plane the Ge has r²SCAN's lattice constant (a = 5.677 Å). The film is one small, fully bonded network of about 2.2 g/cm³, which stands in for the glass. The channel's atoms with one, two and three bonds to O number 2, 5 and 0 at interface 1, and 2, 6 and 0 at interface 2. The cell is one of 48 networks that were annealed by switching bonds under a model of springs, with four H atoms on chosen sorts of site. The learned potential PET-MAD relaxed the lowest, and r²SCAN chose among eight for a low energy, a clean gap, a small field in the channel and a usual density. The cell was aged until 47 anneals and pushes with PET-MAD proposed nothing that r²SCAN put 0.01 eV lower. r²SCAN then relaxed its atoms and its period. A real interface has many local structures, and this is only one.", "method": "Plane-wave PAW DFT in our DFT code, with waves that fade out about a cutoff of 510 eV and end at 561, the one k-point (¼, ¼, ¼) and 0.01 eV of Gaussian smearing. A model of springs sketched routes for this step, with its possible partners and the sides from which they meet. A learned potential followed those, and proposed 4 routes. The meta-GGA r²SCAN took a single point at each one's top, and relaxed the ends of each, with all atoms free in a fixed lattice. It ran a climbing-image nudged elastic band of five inner images on 2 of them, and the one with about the lowest top is given, with a preference for the named bonds and for low ends. The screened hybrid HSE06 then relaxed that route's ends and band again. The values in the double range-separated hybrid HISS are single points on HSE06's structures. A charge's periodic images are removed by this study's own solution of Komsa and Pasquarello's model for layered dielectrics. A band edge is the bulk's in the same functional, lined up by the potential in its layer. Every functional's start, top and end were solved with a search for lower electronic states. This is one step at one site of one model, and another mechanism can be lower. The energies have no vibrations, tunnelling or temperature.", "known_errors": "Against 10 measured activation energies of H₂'s reaction with dangling bonds and of the H's loss, with zero-point terms, HSE06 was 0.35 eV off on average (16% of their size). That missed our marks, but beat predicting no change between like cases. The others' mean misses were: HISS 0.36 eV (17%), r²SCAN 0.39 eV (18%). At the Si and Ge of a channel, its barriers counted from H₂ in the gas were on average 0.33 eV too low (21%), and its energies to free an H atom 0.48 eV too high (18%). Some of the measured barriers count from H₂ dissolved in the oxide, which could move that first error by 0.1 eV (6%) either way. Those are all in Si, SiGe, SiC or SiO₂, and no other material's, passivant's or step's energy was checked. In 162 cases drawn at random, a wider search from another seed found a top over 0.1 eV lower in r²SCAN for 11, by up to 1.05 eV (65% of its barrier). In 124 cases, VASP's r²SCAN barrier on the same structures differed by 0.01 eV on average (0.9%).", "notes": ["In r²SCAN another route's end, with the products placed otherwise, lies 0.52 eV under this one's, so the barrier from there is that much higher."], "conventions": "The reaction energy is the end's less the start's. Each is this route's own local minimum, with the reactants or the products side by side, and their lowest form can lie well under it. Atoms keep their numbers in the clean stack, but for added ones and the site's own H, which follow those, and z runs across the layers. Each near atom is given in one periodic image, so a bond may cross the cell's edge. An IAO charge is an atom's charge in our DFT code's intrinsic atomic orbitals. This thin cell's gap is wider than the bulk's, so it can hold a carrier on atoms that it would leave in a thick layer.", "bonds_in_HSE06": {"broken": ["Ge93–H202", "Si115–H202"], "formed": ["Ge93–Si115", "O195–H202"]}, "barrier_eV": {"HSE06": 1.71, "HISS": 1.91, "r²SCAN": 1.73}, "reverse_barrier_eV": {"HSE06": 1.86, "HISS": 2.03, "r²SCAN": 1.77}, "reaction_energy_eV": {"HSE06": -0.15, "HISS": -0.13, "r²SCAN": -0.04}, "agreement_of_the_functionals": {"spread_of_the_barrier": "0.20 eV, or 12% of HSE06's barrier", "all_give_the_reaction_energy_one_sign": true}, "paths": {"HSE06": {"distance_along_it_angstrom": [0.0, 0.97, 2.05, 2.95, 3.75, 4.59, 5.39], "uncorrected_energy_eV": [0.0, 0.1, 0.28, 1.7, 0.53, -0.03, -0.18], "lengths_angstrom": {"Ge93–Si115": [3.4, 3.31, 3.09, 2.67, 2.48, 2.47, 2.51], "Ge93–H202": [1.8, 1.8, 1.83, 1.78, 2.23, 2.55, 2.65], "Si115–H202": [1.61, 1.58, 1.53, 1.9, 2.56, 3.25, 3.74], "O195–H202": [2.6, 2.47, 2.22, 1.32, 0.97, 0.97, 0.96]}}, "r²SCAN": {"distance_along_it_angstrom": [0.0, 0.81, 1.76, 2.7, 3.52, 4.39, 5.09], "uncorrected_energy_eV": [0.0, 0.07, 0.27, 1.72, 0.55, 0.01, -0.08], "lengths_angstrom": {"Ge93–Si115": [3.4, 3.34, 3.13, 2.7, 2.52, 2.49, 2.52], "Ge93–H202": [1.79, 1.77, 1.78, 1.77, 2.26, 2.58, 2.65], "Si115–H202": [1.61, 1.6, 1.55, 1.9, 2.52, 3.26, 3.76], "O195–H202": [2.62, 2.51, 2.25, 1.34, 0.97, 0.97, 0.97]}}}, "hydrogen's_vibrations_in_r²SCAN": {"moving_atoms_with_all_others_held": ["H202"], "harmonic_modes_per_cm": {"start": [704, 819, 1686], "top": ["1416i", 879, 1555], "end": [330, 992, 3625]}, "zero_point_energy_to_add_eV": {"barrier": {"H": -0.048, "D": -0.034}, "reverse_barrier": {"H": -0.156, "D": -0.11}, "reaction_energy": {"H": 0.108, "D": 0.076}}}, "rates": {"about": "Estimates as (kT/h) exp(−barrier/kT), with any zero-point term above, and with no entropy or tunnelling. They are for atoms that already lie as at that end, so the supply of a reactant isn't in them. A barrier under 0.15 eV has none, nor has a path with no top between its ends, or an end that is held or that lies over a dip. The isotope ratio is from the harmonic partition functions of the modes above. An error of 0.1 eV is a factor of 18 at 125 °C, and of 6 at 400 °C.", "forward at 125 °C": {"log10_per_second": {"HSE06": -8.1, "HISS": -10.7, "r²SCAN": -8.4}, "spread_in_decades": 2.6, "rate_over_that_with_D_for_every_moving_H": 1.7}, "forward at 400 °C": {"log10_per_second": {"HSE06": 0.7, "HISS": -0.8, "r²SCAN": 0.6}, "spread_in_decades": 1.5, "rate_over_that_with_D_for_every_moving_H": 1.5}, "reverse at 125 °C": {"log10_per_second": {"HSE06": -8.7, "HISS": -10.8, "r²SCAN": -7.5}, "spread_in_decades": 3.3, "rate_over_that_with_D_for_every_moving_H": 4.5}, "reverse at 400 °C": {"log10_per_second": {"HSE06": 0.4, "HISS": -0.9, "r²SCAN": 1.1}, "spread_in_decades": 2.0, "rate_over_that_with_D_for_every_moving_H": 2.6}}, "electrons_in_HSE06": {"gap of Ge, eV": 0.67, "start": {"iao_charges": {"H202": -0.22, "Si115": 1.72, "Ge93": 0.7, "O195": -0.84}, "localised orbitals over the valence edge of Ge": [{"eV": 0.72, "spin": "both", "filling": 0.0, "largest_shares": {"Ge93": 0.15, "H202": 0.1, "Ge87": 0.06, "Ge79": 0.04}}]}, "top": {"iao_charges": {"H202": 0.18, "Si115": 1.52, "Ge93": 0.48, "O195": -0.83}, "localised orbitals over the valence edge of Ge": [{"eV": 0.67, "spin": "both", "filling": 0.0, "largest_shares": {"Ge93": 0.14, "Ge87": 0.08, "H202": 0.07, "Ge79": 0.05}}]}, "end": {"iao_charges": {"H202": 0.45, "Si115": 1.55, "Ge93": 0.22, "O195": -0.75}}}, "ends_in_HSE06": {"start": [{"atom": "H202", "bonds_angstrom": {"Si115": 1.612, "Ge93": 1.795}, "bond_angles_degrees": [170.8]}, {"atom": "Si115", "bonds_angstrom": {"O189": 1.576, "O173": 1.577, "O141": 1.581, "H202": 1.612}, "bond_angles_degrees": [99.8, 106.0, 106.1, 108.7, 117.1, 117.6]}, {"atom": "Ge93", "bonds_angstrom": {"O195": 1.771, "H202": 1.795, "Ge82": 2.459, "Ge87": 2.493}, "bond_angles_degrees": [93.8, 101.2, 109.7, 113.7, 117.7, 118.3]}, {"atom": "O195", "bonds_angstrom": {"Si109": 1.637, "Ge93": 1.771}, "bond_angles_degrees": [129.5]}], "end": [{"atom": "H202", "bonds_angstrom": {"O195": 0.965}}, {"atom": "Si115", "bonds_angstrom": {"O173": 1.587, "O189": 1.597, "O141": 1.6, "Ge93": 2.514}, "bond_angles_degrees": [103.9, 104.1, 110.6, 111.2, 113.1, 114.1]}, {"atom": "Ge93", "bonds_angstrom": {"O195": 2.112, "Ge82": 2.478, "Si115": 2.514, "Ge87": 2.53}, "bond_angles_degrees": [95.7, 100.9, 104.5, 106.5, 117.1, 129.4]}, {"atom": "O195", "bonds_angstrom": {"H202": 0.965, "Si109": 1.706, "Ge93": 2.112}, "bond_angles_degrees": [113.6, 116.6, 125.9]}]}, "near_atoms_in_HSE06_angstrom": {"start": {"H202": [1.05, 0.8, -0.74], "O195": [-0.61, -1.19, -0.45], "Ge93": [0.23, -0.4, -1.8], "Si115": [1.71, 1.72, 0.41], "Si109": [-0.05, -2.26, 0.65], "O141": [1.88, 0.79, 1.68], "O154": [1.25, -1.68, 1.38], "O189": [0.63, 2.83, 0.74], "O173": [3.01, 2.19, -0.33], "Si108": [2.41, -0.73, 1.92], "O196": [-1.16, -2.67, 1.71], "O176": [-2.8, 2.14, -0.44], "O136": [0.42, -3.57, -0.15], "Ge82": [-1.07, 1.08, -3.26], "Si102": [-0.23, 3.6, 1.87], "Ge87": [1.81, -1.76, -3.17], "O160": [3.74, -0.88, 1.04], "Ge90": [-2.2, 2.81, -1.97], "O174": [-0.24, 2.79, 3.26], "H97": [-2.72, -3.39, -0.46], "O152": [-0.93, 3.92, -1.43], "Ge94": [3.54, 2.8, -1.94], "Ge92": [-3.0, -3.73, -1.93], "Ge74": [-2.48, -0.4, -4.62], "O137": [-5.26, -0.22, -0.09], "Ge77": [0.42, 2.43, -4.71], "Ge79": [0.33, -3.18, -4.58], "O175": [1.29, 5.43, -0.54], "O199": [4.3, 2.41, 2.91]}, "top, those over 0.1 Å from the start": {"H202": [0.0, 0.0, 0.0], "O195": [-0.63, -1.12, -0.28], "Ge93": [0.37, -0.2, -1.73], "Si115": [1.29, 1.38, 0.23], "O141": [1.88, 0.74, 1.57], "O154": [1.26, -1.75, 1.46], "O189": [0.56, 2.72, 0.68], "O173": [2.3, 1.56, -1.0], "O196": [-1.13, -2.78, 1.76], "O174": [-0.14, 2.78, 3.28], "Ge94": [3.36, 2.69, -1.93]}, "end, those over 0.1 Å from the start": {"H202": [-1.44, -0.73, -0.07], "O195": [-0.59, -1.13, -0.3], "Ge93": [0.58, 0.05, -1.6], "Si115": [1.53, 1.53, 0.19], "Si109": [-0.01, -2.33, 0.76], "O141": [1.77, 0.7, 1.54], "O154": [1.31, -1.8, 1.44], "O189": [0.5, 2.67, 0.62], "O173": [2.88, 2.08, -0.44], "Ge82": [-0.99, 1.09, -3.21], "Si102": [-0.2, 3.49, 1.81], "Ge87": [1.75, -1.63, -3.09], "O174": [-0.14, 2.73, 3.24], "O152": [-1.0, 4.02, -1.41]}}, "other_routes_in_r²SCAN": ["Its top lies 0.01 eV over the given one's."], "run_times": ["r²SCAN relaxation in our DFT code (201 atoms): 65 s on 16 vCPUs (AMD EPYC).", "r²SCAN single point with a search for lower states in our DFT code, 4 runs (201 atoms): 143 to 600 s each on 16 vCPUs (AMD EPYC, Intel Xeon).", "sketches of the reaction's routes from a model of springs: 4 s on 2 vCPUs (AMD EPYC).", "searches for saddles and their ends with a learned potential, and not DFT (201 atoms): 17 s on one shared H100.", "r²SCAN single point in our DFT code, 4 runs (201 atoms): 81 to 201 s each on 16 vCPUs (Intel Xeon).", "r²SCAN relaxation of a reaction's end in our DFT code, 8 runs (201 atoms): 84 to 736 s each on 16 vCPUs (AMD EPYC, AMD EPYC 9755, Intel Xeon).", "r²SCAN elastic band in our DFT code, 2 runs (201 atoms): 1,092 to 3,316 s each on 16 vCPUs (Intel Xeon).", "HSE06 relaxation in our DFT code (201 atoms): 404 s on 16 vCPUs (AMD EPYC).", "HSE06 single point with a search for lower states in our DFT code (201 atoms): 45 s on one H200.", "HSE06 relaxation of a reaction's end in our DFT code, 2 runs (201 atoms): 270 to 697 s each on 16 vCPUs (Intel Xeon, Intel Xeon Platinum 8488C).", "HSE06 elastic band in our DFT code (201 atoms): 2,328 s on 32 vCPUs (AMD EPYC).", "HSE06 single point with a search for lower states in our DFT code, 3 runs (201 atoms): 819 to 1,340 s each on 32 vCPUs (AMD EPYC, AMD EPYC 9755).", "HISS single point with a search for lower states in our DFT code, 3 runs (201 atoms): 1,110 to 1,877 s each on 32 vCPUs (AMD EPYC, Intel Xeon).", "HISS single point with a search for lower states in our DFT code (201 atoms): 64 s on one H200.", "r²SCAN displacements of hydrogen in our DFT code, 3 runs (201 atoms): 280 to 444 s each on 16 vCPUs (Intel Xeon)."]}